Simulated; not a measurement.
{"formula": "LuUO4", "space_group": "R-3m", "property": "Bader charges", "method": {"name": "r²SCAN+U (U = 1 eV on uranium), with Bader's analysis of the density", "program": "our DFT code", "known_error": "In our tests on over 100 crystals, our DFT code's and VASP's mean charges of an element differed by 0.01 e in the median, and by about 0.3 e at most, in perchlorates, where our DFT code's match a calculation with all the electrons."}, "notes": ["A Bader charge is not an oxidation state: in a salt it's usually smaller, and in an alloy it also counts how the atoms share the space.", "Our own script averages the atoms' charges, and gives any maximum of the density on a bond between two like atoms of a non-metal or metalloid to those atoms.", "The values leave out spin–orbit coupling.", "The remaining notes are on the crystal's structure and ground state.", "The ground state's moments on uranium are the spins alone, without the orbital moments that spin–orbit coupling brings. The real moments on uranium, and their order, may be quite different, or they may vanish.", "An order of f orbitals can distort a crystal far more here than it really does.", "In our tests on UO₂, CeO₂ and CeF₃, the gap in r²SCAN+U was about 1 to 3 eV too narrow (against the measured gaps in Chen and Kaltsoyannis, J. Phys. Chem. C 126, 11426, 2022; Lukens et al., Chemical Science, 2023; and Itoh et al., Journal of Luminescence, 2009).", "With spin–orbit coupling a gap in r²SCAN+U is usually too narrow, so it needn't be nearer the real one than the gap without.", "r²SCAN+U can choose the wrong magnetic order, or give one to a crystal that really has none."], "caution": "The crystal's structure or ground state is in some doubt; see the notes after the results.", "structure": {"cell": {"a": 3.846, "c": 17.599}, "sites": [["Lu", "3a", 0, 0, 0], ["U", "3b", 0, 0, 0.5], ["O", "6c", 0, 0, 0.13], ["O", "6c", 0, 0, 0.379]], "relaxed_in": "r²SCAN+U (U = 1 eV on uranium)", "starting_structure": "a calculated one from the Alexandria database"}, "values": {"mean_charges_e": {"Lu": 2.26, "U": 2.87, "O": -1.28}, "mean_basin_volumes_Å3": {"Lu": 11.7, "U": 14.4, "O": 12.3}}, "ground_state": {"method": "r²SCAN+U", "program": "our DFT code", "energy_above_hull_meV_per_atom": 33, "magnetic_order": "antiferromagnetic"}, "notes_on_the_results": {"notes": ["The remaining notes are on the crystal's structure and ground state.", "The crystal lies 33 meV per atom above another structure of this formula, one from our own calculations in space group I4/mcm.", "An order of the f orbitals strains the crystal by up to 1.7% and shifts atoms by up to 0.01 Å, which is averaged out in the structure that is given."]}, "run_times": {"this_property": ["Our DFT code, r²SCAN+U single point with Bader charges (12 atoms, 270 k-points, spin-polarised): 35 s on 16 vCPUs (Intel Xeon)."]}}